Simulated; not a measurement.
{"formula": "Ca3Ga3TaSi2O14", "space_group": "P321", "property": "relaxed structure and ground state", "method": {"name": "PBE0", "program": "dft", "in_general": "The crystal is relaxed with density functional theory in a plane-wave PAW code, using PBE0, a hybrid functional with a quarter of exact exchange, with spin. DFT starts from a learned potential's guess (PET-MAD or PET-OMat) where that lies near the starting structure, and from the starting structure too where the guess goes far. A few collinear magnetic orders are tried wherever a moment survives, and the relaxation keeps the starting symmetry unless such an order lowers it. All this is at 0 K, for perfectly ordered crystals, without zero-point energy, spin–orbit coupling, a Hubbard U or long-range dispersion forces. Here r²SCAN relaxes each crystal first and searches its magnetic orders. PBE0 then relaxes it again on a coarser k-mesh, and its energy is corrected to the usual mesh by the change that r²SCAN shows between the two. In HSE06, where we tested it, that leaves an error of about 2 meV per atom in an insulator, and up to 20 in a metal. Where both functionals give a crystal no moments and a gap of over 0.15 eV, and r²SCAN shows that the coarser mesh displaces its structure, that is corrected in the same way."}, "structure": {"cell": {"a": 8.129, "c": 4.98}, "sites": [["Ca", "3e", 0.4224, 0, 0], ["Ga", "3f", 0.7436, 0, 0.5], ["Ta", "1a", 0, 0, 0], ["Si", "2d", "1/3", "2/3", 0.5509], ["O", "2d", "1/3", "2/3", 0.231], ["O", "6g", 0.0859, 0.2245, 0.2354], ["O", "6g", 0.1551, 0.6774, 0.6888]], "relaxed_in": "PBE0", "starting_structure": "a measured one from the Crystallography Open Database", "before_relaxation": {"space_group": "P321", "cell": {"a": 8.108, "c": 4.985}, "sites": [["Ca", "3e", 0.4241, 0, 0], ["Ga", "3f", 0.7457, 0, 0.5], ["Ta", "1a", 0, 0, 0], ["Si", "2d", "1/3", "2/3", 0.5502], ["O", "2d", "1/3", "2/3", 0.2305], ["O", "6g", 0.0849, 0.225, 0.2367], ["O", "6g", 0.1572, 0.6806, 0.6871]]}}, "values": {"volume_Å3_per_atom": 12.39, "density_g_per_cm3": 4.61, "formation_energy_eV_per_atom": -2.781, "band_gap_eV": 6.63, "least_direct_gap_eV": 6.74, "magnetic_order": "none"}, "measured": ["Measured at an unlisted temperature: a = 8.108 Å and c = 4.985 Å (Zeitschrift für Kristallographie - New Crystal Structures 218, 389, 2003; COD 8100499). The relaxed volume is 0.4% larger. In the measured cell, the relaxed fractional coordinates put every atom within 0.03 Å of its measured place."], "notes_on_the_results": {"notes": ["Relaxed Ca₃Ga₃TaSi₂O₁₄: space group P321, 23 atoms in the primitive cell, 12.39 Å³ per atom, 4.61 g/cm³", "Neighbours: Ca has 8 O (4 at 2.36 to 2.38 and 4 at 2.69 to 2.88 Å). Ga has 4 O (2 at 1.83 and 2 at 1.86 Å) [GaO₄ tetrahedron, angles 102 to 127°]. Ta has 6 O at 1.98 Å [TaO₆ octahedron, angles 84 to 101°]. Si has 4 O (1 at 1.59 and 3 at 1.64 Å) [SiO₄ tetrahedron, angles 104 to 115°]. O1 has 1 Si at 1.59 Å and 3 Ca at 2.69 Å. O2 has 1 Ga at 1.83 Å, 1 Ta at 1.98 Å (Ga–O–Ta 117°) and 1 Ca at 2.36 Å. O3 has 1 Si at 1.64 Å, 1 Ga at 1.86 Å (Si–O–Ga 123°) and 2 Ca at 2.38 and 2.88 Å. The shortest Ga–Si distance is 3.08 Å, Ga–Ta 3.25 Å, Ca–Si 3.30 Å, Ca–Ta 3.43 Å, Ca–Ga 3.61 Å and Ga–Ga 3.61 Å.", "Formation energy: −2.781 eV per atom, from fcc Ca (space group Fm-3m), α-Ga (space group Cmce), bcc Ta (space group Im-3m), Si (space group Fd-3m) and O₂ molecules.", "Magnetism: no moments.", "r²SCAN had relaxed the crystal to 12.31 Å³ per atom.", "Band gap (PBE0): 6.63 eV, indirect, from a point near k = (0, 0, 0.33) to Γ. The least direct gap is 6.74 eV, at Γ. On this structure r²SCAN's gap is 4.76 eV, and its least direct gap is 4.86 eV. Here k is in the reciprocal axes of the conventional cell."]}, "run_times": {"this_calculation": ["The learned potential PET-MAD, first guess at the structure, which DFT may not use (23 atoms): 10 s on 4 vCPUs (AMD EPYC).", "r²SCAN single point, 4 runs (23 atoms): from 7 s (16 k-points) to 29 s (180 k-points) on 4 vCPUs, summing to 88 s.", "r²SCAN relaxation (23 atoms, 36 k-points, 5 steps): 23 s on 4 vCPUs (Intel Xeon 6975P-C).", "PBE0 relaxation (23 atoms, 16 k-points, 5 steps): 77 s on 16 vCPUs (Intel Xeon).", "r²SCAN single point with band energies (23 atoms, 36 k-points, bands at 55 k-points): 12 s on 16 vCPUs (AMD EPYC).", "r²SCAN single point with band energies (23 atoms, 36 k-points, bands at 16 k-points): 21 s on 4 vCPUs (AMD EPYC).", "PBE0 single point with band energies (23 atoms, 36 k-points, bands at 5 k-points): 52 s on 16 vCPUs (Intel Xeon).", "Together these used 47 vCPU-minutes."]}}